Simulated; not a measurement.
{"formula": "Ti5TaSb2", "space_group": "P-4m2", "property": "magnetic ground state among collinear orders", "method": {"name": "r²SCAN", "program": "dft", "known_error": "On metals with no moment on V to Ni or in an f shell in our tests, it told rightly whether a magnet has a net moment or is an antiferromagnet in 4 of 7, gave moments to 7 of 18 that have no magnetic order, and made weak magnets' moments several times too large. Its competing phases and elements may have used any of our builds. Put on one zero, their energies agreed within 0.13 meV per atom in nine of ten, but about one magnetic run in fifty ended in another state."}, "notes": ["The moments are spins alone, and a site's is that within a sphere whose radius is about 0.4 of its atom's shortest bond.", "A label such as Ti1 counts that element's sites, in the structure's order.", "The values with spin–orbit coupling rest on a further run, with no atom moved and the spins started along c. All the others leave it out.", "r²SCAN can give a metal moments that are too large, or that the real one lacks, and can choose the wrong order."], "caution": "Some of these results are doubtful; see the notes after them.", "structure": {"cell": {"a": 5.226, "c": 5.243}, "sites": [["Ti", "1a", 0, 0, 0], ["Ti", "4k", 0.2466, 0.5, 0.2608], ["Ta", "1d", 0, 0, 0.5], ["Sb", "2g", 0, 0.5, 0.7581]], "relaxed_in": "r²SCAN", "starting_structure": "a calculated one from the Open Quantum Materials Database"}, "values": {"magnetic_order": "ferromagnetic", "kind_of_order_is_decided_in_this_method": true, "net_moment_μB_per_formula_unit": 4.36, "magnetisation_T": 0.35, "site_moments_μB": {"Ti1": 0.55, "Ti2": 0.63, "Ta": -0.05, "Sb": -0.04}, "spin_polarisation_at_fermi_level_percent": -11, "with_spin_orbit": {"sizes_of_spin_moments_μB": {"Ti": 0.62}, "net_spin_moment_μB_per_formula_unit": 4.4}, "without_it_on_the_same_k_points": {"sizes_of_spin_moments_μB": {"Ti": 0.62}, "net_spin_moment_μB_per_formula_unit": 4.4}, "list_of_orders": [{"order": "parallel spins", "energy_meV_per_magnetic_atom": 0}, {"order": "spins opposed in none of the Ti2–Ti2 pairs at 2.58 Å, all at 2.65 Å, half at 3.13 Å and half at 3.31 Å (0.4 μB on Ti)", "energy_meV_per_magnetic_atom": 22}, {"order": "spins opposed in none of the Ti2–Ti2 pairs at 2.58 Å, none at 2.65 Å, all at 3.13 Å and none at 3.31 Å (0.4 μB on Ti)", "energy_meV_per_magnetic_atom": 23}, {"order": "spins opposed in all of the Ti2–Ti2 pairs at 2.58 Å, none at 2.65 Å, none at 3.13 Å and none at 3.31 Å (0.3 μB on Ti)", "energy_meV_per_magnetic_atom": 24}]}, "ground_state": {"method": "r²SCAN", "program": "dft", "energy_above_hull_meV_per_atom": 41}, "notes_on_the_results": {"notes": ["By their coarse meshes of k-points, the list's energies can be several meV off.", "The polarisation is averaged over about 0.1 eV, and is negative since it favours the minority spin.", "This is the lowest state found from 13 collinear starts. The list's distances and energies, per Ti, are from rougher runs with fewer k-points, on the structure relaxed from parallel spins. With the two compared states relaxed and with the full k-points, the best other state lies 19.8 meV per Ti higher. The list leaves out further states, from +24 up."]}}